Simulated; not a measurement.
{"formula": "KBePO4", "space_group": "Pna2_1", "property": "point defect", "of": {"defect": "Li on Be's site"}, "method": {"name": "r²SCAN supercell at one k-point, searched from several starting structures in PBEsol, corrected for its size, and set against HSE06's band edges", "program": "VASP 6.6.1, with our DFT code for the band edges and the permittivity, and pydefect 0.10.1 for the correction", "known_error": "Twenty-four acceptors' levels were 0.26 eV from measured ones on average, and mostly too deep; formation energies were 0.5 eV off for Schottky and Frenkel pairs, nearly all in halides, and a like calculation of neutral oxygen vacancies was 0.8 eV off."}, "notes": ["Charges from +1 to −1 were calculated, in a supercell of 56 atoms whose images lie 9.7 Å apart. There, at one mean-value k-point, away from Γ, VASP relaxed ten defect structures with PBEsol, and then, with r²SCAN, the best at each charge that the defect held. A relaxation stops, often at its first step in the second functional, once it is predicted to gain under 4 meV more in the first or 8 meV in the second, and that gain is counted. One that runs out of steps may have up to 50 meV left. The size correction (after Kumagai and Oba) uses a static permittivity of 6.0 to 7.0 by axis.", "Only the nearest neighbours are listed, so longer bonds may be left out.", "The remaining notes are on the crystal's structure and ground state.", "The gap in r²SCAN is typically 20 to 30% too narrow, by our tests."], "caution": "Some of these results are doubtful; see the notes after them.", "values": {"stable_charges": null, "transition_levels": null, "formation_energy_with_fermi_level_at_valence_band_top_eV": null, "formation_energy_with_fermi_level_in_mid_gap_eV": null}, "structure": {"cell": {"a": 8.342, "b": 8.503, "c": 4.93}, "sites": [["K", "4a", 0.0019, 0.2133, 0], ["Be", "4a", 0.1836, 0.4113, 0.5112], ["P", "4a", 0.191, 0.5813, 0.0126], ["O", "4a", 0.009, 0.5914, 0.0126], ["O", "4a", 0.241, 0.2388, 0.6096], ["O", "4a", 0.2474, 0.043, 0.2255], ["O", "4a", 0.2486, 0.4513, 0.2085]], "relaxed_in": "r²SCAN", "starting_structure": "a measured one from the Crystallography Open Database"}, "ground_state": {"method": "r²SCAN", "program": "our DFT code", "energy_above_hull_meV_per_atom": 0, "magnetic_order": "none"}, "notes_on_the_results": {"notes": ["The band edges are HSE06's, by our DFT code, 7.2 eV apart. Aligned by the mean electrostatic potential, HSE06's valence-band top lies 0.86 eV below r²SCAN's, and its conduction-band bottom 0.28 eV above r²SCAN's, whose gap is 6.08 eV with the supercell's settings. Unless it is said below, a deep level stays put while those edges move, so its depth changes by that edge's shift.", "The defect's levels aren't settled, since at a charge of +1 the whole cell rearranged. Started from the same rearrangement, the perfect supercell gains nothing that matters in PBEsol, so the rearrangement is the defect's own, and reaches too far for this cell.", "The study goes on without counting those runs of the defect, so none of the numbers below is settled. As the Fermi level rises through the gap, the defect's charge goes from 0 to −1. (0/−1) lies 2.01 eV above the valence-band top and 5.20 eV below the conduction-band bottom: its hole traps itself on a single O (one with 2 K, 1 Li and 1 P neighbours). That comes from the closed shell's own orbital, counted from the band edge, which avoids the self-interaction that spreads such a carrier. This level moves with that edge, so HSE06's shift is no part of its depth.", "At a charge of −1, it has 4 O at 1.83 to 1.88 Å, where Be had 4 O at 1.61 to 1.64 Å. At a charge of 0 the defect has the trapped hole. 63% of its orbital is on one O, with 28% in all on two more O nearby. The first O's bond to P, of 1.50 Å, lengthens by 0.07 Å, its bond to Li, of 1.88 Å, lengthens by 0.06 Å, and its 2 bonds to K, of 2.75 to 2.85 Å, lengthen by between 0.02 and 0.45 Å. The O moves 0.39 Å relative to those neighbours.", "Formation energy, not settled: −0.24 eV with the Fermi level in mid-gap (1.35 eV at the valence-band top and −3.85 eV at the conduction-band bottom), under the conditions of growth that favour the defect most, with chemical potentials, counted from the elements at 0 K, of −3.31 eV for Li and −5.32 eV for Be, in equilibrium with O₂ gas at 1000 K and 1 bar and solid K₂Li₂P₂O₇ from OQMD. Where the energy is below zero, the defect would form until it had moved the Fermi level.", "At a charge of 0 the defect can capture an electron from the conduction-band bottom, which frees 5.20 eV. Its luminescence isn't settled, since its levels aren't, so these numbers are only for information. The atoms then move, by 5.4 amu^½ Å in mass-weighted distance, and give 1.95 eV to phonons, so the emission peaks at 3.25 eV. Of that relaxation, 0.55 eV is the correction for the cell's size, mostly for the ions' polarisation beyond it. The motion and its forces are only those within the cell. By the forces that set off that motion, the phonons' mean energy is 80 meV, and so the Huang–Rhys factor is 24. That makes the band 0.93 eV wide at half its height in the cold, and 0.97 eV at 300 K. The two states' parabolas cross 1.3 eV up, which is the classical barrier to capture without light. Any error in HSE06's gap passes into these energies.", "At a charge of +1 at least one starting structure didn't settle, or rearranged the whole cell, and is left out.", "These further numbers aren't settled. A state at a charge of +1 isn't counted, since the whole cell rearranged. If it is counted, then by r²SCAN's own states, at +1, 0 and −1, without the trapped one, (+1/−1) lies 0.44 eV above the valence-band top."]}, "run_times": {"this_property": ["Our DFT code, r²SCAN single point (28 atoms, 24 k-points): 12 s on 4 vCPUs (AMD EPYC).", "Our DFT code, HSE06 single point (28 atoms, 16 k-points): 62 s on 16 vCPUs (AMD EPYC).", "Our DFT code, r²SCAN single point with band energies (28 atoms, 54 k-points, bands at 4 k-points): 21 s on 4 vCPUs (AMD EPYC).", "Our DFT code, r²SCAN DFPT Γ-point phonons, permittivity and Born charges with their ground state (28 atoms, 24 k-points, further k-points of its own for the field's response): 67 s on 16 vCPUs (AMD EPYC).", "pydefect, finite-size charge corrections, 18 runs: 2 to 3 s each on 4 vCPUs (AMD EPYC), summing to 38 s.", "Its runs, timed or not, include those on the perfect crystal, and any on an element, but not those behind its hull of competing phases."]}}